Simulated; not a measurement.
{"formula": "YbBi2", "space_group": "Cmcm", "property": "optical response and colour of a metal", "method": {"name": "r²SCAN+rVV10", "program": "dft", "known_error": "In our tests on 21 metals, its reflectance near 633 nm missed the measured one by 4 percentage points in the median, but by 19 to 28 in copper, TiN and AuAl₂, and in an earlier test by 38 in VN."}, "notes": ["The spectrum is that of independent particles, without local fields or spin–orbit coupling. The free electrons' damping isn't calculated, but taken as 0.1 eV. The transitions between bands are smeared by 0.1 eV, and their lifetimes, which would smooth peaks and dips, are left out.", "A reflectance is a flat surface's at normal incidence, and the colour is that of its mirror reflection in daylight. They and ε are means over polarisations. The film is free-standing and has that mean ε, and the sunlight is AM1.5G. The sphere is far smaller than the wavelength, and a value for a range is a mean over photon energy. The dip is the lowest clear local minimum from 390 to 750 nm, and its place is only rough.", "Correlation, which makes the electrons of a narrow f band heavier, is left out, so the real plasma energies are probably lower. r²SCAN+rVV10 misplaces the f levels of Yb, so the transitions from or to them are unreliable.", "The lowest plasmon is taken as the first energy at which ε₁ rises through zero with an ε₂ under 2, or under 5 if that zero is sharp. The strongest peak of energy loss can lie far higher. Over 8 eV ε₁ often grazes zero, so the plasmon can be many eV wide, and another zero could have counted. Its energy hasn't been tested against measurement.", "The remaining notes are on the crystal's structure and ground state.", "r²SCAN binds trivalent Yb too weakly, by about 0.6 eV for each Yb atom beyond its usual error, and divalent YbCl₂ by 0.4, in our tests against measurement. It also puts Yb's filled 4f levels too high, which narrows the gap of a compound of divalent Yb or closes it."], "caution": "The crystal's structure or ground state is in some doubt; see the notes after the results.", "values": {"unscreened_plasma_energy_of_free_electrons_eV": 4.47, "least_unscreened_plasma_energy_over_polarisations_eV": 2.03, "polarisation_of_plasmon_and_onset": "along c", "lowest_plasmon_eV": 14.01, "interband_onset_eV": null, "reflectance_percent": {"450 nm": 54, "550 nm": 59, "633 nm": 63, "650 nm": 64}, "permittivity_at_633_nm": {"ε1": -7.4, "ε2": 18}, "dip_in_reflectance": {"wavelength_nm": 480, "reflectance_percent": 53}, "interband_ε2": {"0.5 eV": 102, "0.75 eV": 62, "1 eV": 39, "1.25 eV": 33, "1.5 eV": 23, "2 eV": 18, "3 eV": 13, "5 eV": 6.3}, "plasmonic_quality_−ε1/ε2_at_633_nm": 0.4, "colour_CIELAB": {"L*": 81, "a*": 3, "b*": 5, "C*": 6}, "sunlight_absorbed_by_an_opaque_piece_percent": 34, "daylight_through_a_10_nm_film_percent": 27, "width_of_hyperbolic_range_eV": 0.0, "absorption_of_a_small_sphere_in_water_um2_per_um3": {"400 to 700 nm": 17, "700 to 1350 nm": 4.0}, "mean_interband_ε2_from_800_to_2500_nm": 48}, "structure": {"cell": {"a": 4.577, "b": 16.763, "c": 4.573}, "sites": [["Yb", "4c", 0, 0.0996, 0.25], ["Bi", "4c", 0, 0.4333, 0.25], ["Bi", "4c", 0, 0.7447, 0.25]], "relaxed_in": "r²SCAN+rVV10", "starting_structure": "a calculated one from the Materials Project"}, "ground_state": {"method": "r²SCAN+rVV10", "program": "dft", "energy_above_hull_meV_per_atom": 0, "magnetic_order": "none"}, "notes_on_the_results": {"notes": ["The free electrons' plasma energy is 4.47 eV (5.0 along a, 2.0 along b and 5.6 along c). The plasmon is given for light polarised along c, where the crystal conducts best. With the transitions between bands, the lowest plasmon lies at 14.01 eV, where that polarisation's ε₁ rises through zero and ε₂, with the free electrons' part, is 0.49.", "For light polarised along c, the ε₂ of the transitions between bands is already over 1 at 0.3 eV, the lowest energy that is looked at, so no onset is given. A clear window, in which it stays under 1 just above the plasmon, is looked for only where the plasmon lies under 5 eV.", "At 633 nm, by axis, ε is −6.8 + 12i along a, −0.29 + 27i along b and −15 + 16i along c. Depending on the polarisation, it reflects 60% along a, 59% along b and 72% along c, a contrast of 13 points.", "The absorption of a small sphere of it in water has no strong, clear peak between 0.5 and 5 eV, but rises to 84 μm² per μm³ by 5 eV. The sphere's plasmon needs ε₁ near −3.5 and a small ε₂.", "From 0.3 eV, the lowest energy that is looked at, to 1.35 eV, ε₁ is negative for one polarisation and positive for another, and that is the widest of several such stretches. But to count as hyperbolic it has to be larger in size than ε₂ in both, and no such range is 0.05 eV wide. Within that stretch it comes nearest at 0.92 eV, where ε is −41 + 39i along a, 12 + 43i along b and −66 + 56i along c.", "The remaining notes are on the crystal's structure and ground state.", "Spin–orbit coupling takes the ground state's density of states at the Fermi level from 0.53 to 0.81 per eV per atom. So large a change may come from a sharp peak, and is then unreliable."]}, "run_times": {"this_property": ["r²SCAN+rVV10 single point with independent-particle optics (6 atoms, 336 k-points, 58 empty bands): 58 min on 4 vCPUs (AMD EPYC)."]}}